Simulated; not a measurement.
{"formula": "BaNiO3", "space_group": "P6_3/mmc", "property": "phonon-limited carrier mobility", "of": {"carriers": "electrons"}, "method": {"name": "An attempt at the iterated Boltzmann equation with all phonons and electron–phonon matrix elements in PBEsol at the structure given, dipoles and quadrupoles included, on bands that our own script fitted to HSE06's, with spin–orbit coupling in the bands but not in the permittivities", "program": "ABINIT 10.8.3, and our DFT code for HSE06's bands", "known_error": "In our tests it found imaginary phonons in several crystals that exist at 300 K, among them halides of silver and thallium, and cubic perovskites."}, "notes": ["The remaining notes are on the crystal's structure and ground state.", "In a compound of low-spin Fe, Co or Ni without moments, the gap in r²SCAN+U can be too wide as well as too narrow."], "caution": "Some of these results are doubtful; see the notes after them.", "structure": {"cell": {"a": 5.65, "c": 4.779}, "sites": [["Ba", "2c", "1/3", "2/3", 0.25], ["Ni", "2a", 0, 0, 0], ["O", "6h", 0.8531, 0.7062, 0.25]], "relaxed_in": "r²SCAN+U (U = 2.4 eV on Ni)", "starting_structure": "a calculated one from the Materials Project"}, "values": {"drift_mobility_300K_cm2_per_V_s": null}, "ground_state": {"method": "r²SCAN+U", "program": "our DFT code", "energy_above_hull_meV_per_atom": 0, "magnetic_order": "none"}, "notes_on_the_results": {"notes": ["No value is given, since the crystal has imaginary phonons in PBEsol at this structure, which wasn't relaxed in PBEsol. The crystal may distort, or be held by its atoms' own motion, or PBEsol may be wrong at this structure.", "The run's numbers follow all the same, and may be far off. Its mobility at 300 K came out at 2.2 cm²/(V s) as a mean over directions, with 1.7 in the basal plane and 3.1 along c. The imaginary phonons, which reach about 5.2i meV, are left out of the scattering. Real phonons near zero energy scatter too strongly, since nothing here stiffens them as the atoms' own motion would at 300 K.", "Of the electrons, 26% lie in one valley at Γ and 74% in six valleys near k = (0.5, 0, 0.37) in the cell's reciprocal vectors (21 meV further from the gap). HSE06 can misplace one valley against another by 0.1 eV, which could change the mobility severalfold. The valleys' places and number are PBEsol's.", "Averaged over the electrons at 300 K, their conductivity mass is 1.88 mₑ as a mean over directions and their density-of-states mass, for all the valleys together, 4.65 mₑ. The mobility and that conductivity mass imply that they lose their momentum every 2.3 fs.", "With PBEsol's gap widened by 2.24 eV, as much as HSE06 widens it, and without spin–orbit coupling, the electronic permittivity is 4.7 as a mean over directions. The highest phonon has 78 meV.", "With a third as many wavevectors for the carriers, the mobility is 10% higher, so a finer mesh would probably lower it further.", "The electrons are scattered so strongly that they may be trapped as polarons and hop. Their mobility would then be far lower than this.", "The remaining notes are on the crystal's structure and ground state.", "The crystal's relaxation began in space group P6_3mc with 10 atoms in the primitive cell, and ended within 0.03 Å of the higher symmetry of space group P6_3/mmc."]}, "run_times": {"this_property": ["ABINIT, PBEsol search for band valleys with its ground state (10 atoms, bands with spin–orbit coupling): 78 min on 32 vCPUs (AMD EPYC).", "ABINIT, PBEsol DFPT electron–phonon coupling with its ground state and iterative Boltzmann mobilities, completed despite an imaginary phonon (10 atoms, 36-point q-mesh, k-meshes up to 12×12×24 near the band edge, bands with spin–orbit coupling): 5.6 h on 60 vCPUs (AMD EPYC)."]}}